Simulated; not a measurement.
{"formula": "Nb4Co2C", "space_group": "Fd-3m", "property": "phonon spectrum", "method": {"name": "harmonic phonons by finite displacements in r²SCAN", "program": "The DFT code for the forces and phonopy 4.13 for the interpolation, with our own scripts for the force constants and sums", "known_error": "In our tests on crystals that r²SCAN makes magnetic metals, the highest optical frequency at Γ, without any longitudinal shift, was typically 4% from the measured one and at worst 19% (12 crystals), but it gave a stable ferromagnet (hcp Co) a large imaginary mode in two programs."}, "notes": ["The force constants are from frozen waves at 3 distinct wavevectors, on a superlattice that is at least 16 Å across.", "The electrons are smeared by 0.15 eV, which weakens any anomaly that comes from the Fermi surface.", "The sums over the modes are given whether or not the crystal survives to each temperature, and leave out anharmonicity, thermal expansion, the electrons' part and the spins' part.", "The k-points can move a metal's low modes far: in our tests a denser mesh raised one by half in one metal, and made a large imaginary one real in another.", "An instability that the Fermi surface causes between the calculated wavevectors could be missed, as could a weak one to a uniform strain.", "The Debye temperature is that of a Debye spectrum with the same mean frequency, and can lie far from the usual one, which rests on the sound waves.", "The dispersion's lines are in the reciprocal axes of the conventional cell, and run from Γ up to the wave that doubles the primitive cell. A point with * is interpolated, which is least sure for the lowest branches, and can make a real mode imaginary.", "The remaining notes are on the crystal's structure and ground state.", "r²SCAN puts the magnetic metals Cr, Fe and Co too low in energy beside many of their compounds, so one that has been made can seem unstable, most of all where that element is among its competing phases.", "r²SCAN can give a metal moments that are too large, or that the real one lacks, and can choose the wrong order."], "values": {"has_imaginary_modes": false, "highest_frequency_cm-1": 654, "optical_frequencies_at_gamma_cm-1": [84, 84, 94, 94, 94, 122, 122, 122, 141, 141, 141, 143, 143, 143, 148, 148, 148, 153, 153, 155, 155, 155, 163, 163, 163, 164, 164, 164, 177, 177, 177, 179, 179, 179, 185, 185, 194, 194, 194, 196, 196, 196, 202, 203, 203, 203, 211, 221, 221, 221, 221, 221, 221, 222, 222, 222, 225, 230, 230, 230, 239, 239, 239, 242, 242, 247, 275, 275, 275, 576, 576, 576, 603, 603, 603, 632, 640, 640, 640, 654, 654], "frequencies_at_zone_boundary_cm-1": {"L": [73, 73, 78, 78, 101, 101, 114, 120, 121, 121, 123, 129, 129, 130, 134, 135, 145, 145, 146, 146, 148, 148, 157, 159, 159, 164, 165, 166, 166, 169, 169, 172, 172, 176, 176, 180, 185, 186, 186, 186, 194, 195, 196, 196, 197, 197, 200, 204, 205, 205, 207, 210, 210, 220, 221, 221, 222, 226, 226, 228, 231, 231, 231, 237, 237, 242, 242, 250, 252, 265, 278, 278, 576, 596, 596, 615, 615, 620, 620, 621, 622, 637, 650, 650], "X": [76, 76, 89, 89, 105, 105, 111, 111, 115, 115, 131, 131, 132, 132, 146, 146, 146, 146, 148, 148, 151, 151, 151, 151, 155, 155, 159, 159, 169, 169, 171, 171, 173, 173, 179, 179, 182, 182, 183, 183, 185, 185, 197, 197, 199, 199, 202, 202, 210, 210, 210, 210, 217, 217, 221, 221, 224, 224, 228, 228, 234, 234, 236, 236, 236, 236, 249, 249, 251, 251, 283, 283, 588, 588, 615, 615, 618, 618, 619, 619, 622, 622, 646, 646]}, "dispersion_cm-1": {"(ζ, 0, 0)": {"ζ = 0": [0, 0, 0, 84, 84, 94, 94, 94, 122, 122, 122, 141, 141, 141, 143, 143, 143, 148, 148, 148, 153, 153, 155, 155, 155, 163, 163, 163, 164, 164, 164, 177, 177, 177, 179, 179, 179, 185, 185, 194, 194, 194, 196, 196, 196, 202, 203, 203, 203, 211, 221, 221, 221, 221, 221, 221, 222, 222, 222, 225, 230, 230, 230, 239, 239, 239, 242, 242, 247, 275, 275, 275, 576, 576, 576, 603, 603, 603, 632, 640, 640, 640, 654, 654], "ζ = 1/2*": [47, 47, 86, 92, 94, 94, 97, 106, 116, 116, 120, 129, 129, 142, 142, 143, 143, 145, 149, 149, 153, 154, 155, 155, 156, 156, 162, 166, 166, 168, 171, 177, 177, 180, 180, 181, 181, 183, 183, 183, 190, 195, 196, 196, 200, 202, 203, 203, 204, 206, 209, 209, 214, 216, 222, 222, 223, 225, 225, 226, 232, 233, 233, 236, 240, 244, 244, 244, 251, 264, 278, 278, 582, 582, 590, 606, 606, 610, 630, 633, 633, 642, 644, 651], "ζ = 1": [76, 76, 89, 89, 105, 105, 111, 111, 115, 115, 131, 131, 132, 132, 146, 146, 146, 146, 148, 148, 151, 151, 151, 151, 155, 155, 159, 159, 169, 169, 171, 171, 173, 173, 179, 179, 182, 182, 183, 183, 185, 185, 197, 197, 199, 199, 202, 202, 210, 210, 210, 210, 217, 217, 221, 221, 224, 224, 228, 228, 234, 234, 236, 236, 236, 236, 249, 249, 251, 251, 283, 283, 588, 588, 615, 615, 618, 618, 619, 619, 622, 622, 646, 646]}, "(ζ, ζ, 0)": {"ζ = 0": [0, 0, 0, 84, 84, 94, 94, 94, 122, 122, 122, 141, 141, 141, 143, 143, 143, 148, 148, 148, 153, 153, 155, 155, 155, 163, 163, 163, 164, 164, 164, 177, 177, 177, 179, 179, 179, 185, 185, 194, 194, 194, 196, 196, 196, 202, 203, 203, 203, 211, 221, 221, 221, 221, 221, 221, 222, 222, 222, 225, 230, 230, 230, 239, 239, 239, 242, 242, 247, 275, 275, 275, 576, 576, 576, 603, 603, 603, 632, 640, 640, 640, 654, 654], "ζ = 1/2*": [63, 66, 92, 93, 96, 100, 101, 111, 120, 122, 123, 129, 129, 138, 138, 139, 139, 142, 146, 146, 149, 152, 154, 159, 163, 164, 165, 166, 166, 168, 170, 172, 174, 177, 178, 181, 181, 183, 184, 186, 191, 194, 195, 196, 197, 201, 202, 203, 205, 206, 207, 209, 213, 216, 220, 222, 223, 226, 227, 228, 230, 232, 234, 237, 237, 243, 243, 249, 252, 260, 278, 281, 582, 589, 600, 606, 607, 618, 620, 631, 634, 636, 645, 648], "ζ = 1": [76, 76, 89, 89, 105, 105, 111, 111, 115, 115, 131, 131, 132, 132, 146, 146, 146, 146, 148, 148, 151, 151, 151, 151, 155, 155, 159, 159, 169, 169, 171, 171, 173, 173, 179, 179, 182, 182, 183, 183, 185, 185, 197, 197, 199, 199, 202, 202, 210, 210, 210, 210, 217, 217, 221, 221, 224, 224, 228, 228, 234, 234, 236, 236, 236, 236, 249, 249, 251, 251, 283, 283, 588, 588, 615, 615, 618, 618, 619, 619, 622, 622, 646, 646]}, "(ζ, ζ, ζ)": {"ζ = 0": [0, 0, 0, 84, 84, 94, 94, 94, 122, 122, 122, 141, 141, 141, 143, 143, 143, 148, 148, 148, 153, 153, 155, 155, 155, 163, 163, 163, 164, 164, 164, 177, 177, 177, 179, 179, 179, 185, 185, 194, 194, 194, 196, 196, 196, 202, 203, 203, 203, 211, 221, 221, 221, 221, 221, 221, 222, 222, 222, 225, 230, 230, 230, 239, 239, 239, 242, 242, 247, 275, 275, 275, 576, 576, 576, 603, 603, 603, 632, 640, 640, 640, 654, 654], "ζ = 1/4*": [42, 42, 75, 90, 90, 94, 94, 102, 121, 121, 121, 130, 135, 135, 139, 141, 141, 146, 146, 152, 152, 152, 157, 157, 159, 162, 162, 163, 166, 169, 169, 176, 176, 179, 179, 179, 182, 186, 186, 189, 189, 192, 195, 198, 200, 200, 202, 204, 204, 206, 208, 213, 213, 222, 223, 223, 223, 224, 224, 227, 230, 232, 232, 239, 239, 241, 241, 244, 251, 270, 276, 276, 576, 586, 586, 605, 605, 609, 631, 635, 635, 638, 651, 651], "ζ = 1/2": [73, 73, 78, 78, 101, 101, 114, 120, 121, 121, 123, 129, 129, 130, 134, 135, 145, 145, 146, 146, 148, 148, 157, 159, 159, 164, 165, 166, 166, 169, 169, 172, 172, 176, 176, 180, 185, 186, 186, 186, 194, 195, 196, 196, 197, 197, 200, 204, 205, 205, 207, 210, 210, 220, 221, 221, 222, 226, 226, 228, 231, 231, 231, 237, 237, 242, 242, 250, 252, 265, 278, 278, 576, 596, 596, 615, 615, 620, 620, 621, 622, 637, 650, 650]}}, "density_of_states": {"bin_width_cm-1": 40, "percent_of_modes": [0, 2, 8, 19, 24, 23, 7, 1, 0, 0, 0, 0, 0, 0, 3, 9, 2]}, "mean_frequency_cm-1": 242, "mean_frequency_by_element_cm-1": {"Nb": 187, "Co": 173, "C": 599}, "debye_temperature_of_the_mean_frequency_K": 463, "widest_gap_cm-1": 293, "branch_groups": [{"branches": 72, "range_cm-1": [0, 283], "kinetic_energy_percent": {"Nb": 66, "Co": 33}}, {"branches": 12, "range_cm-1": [576, 654], "kinetic_energy_percent": {"C": 95}}], "zero_point_energy_meV_per_atom": 44.9, "vibrational_free_energy_meV_per_atom": {"50 K": 45, "100 K": 42, "200 K": 29, "298 K": 5, "600 K": -107, "1000 K": -314}, "vibrational_entropy_J_per_K_mol_atoms": {"50 K": 1.6, "100 K": 7.4, "200 K": 18.7, "298 K": 27.0, "600 K": 43.1, "1000 K": 55.6}, "isochoric_heat_capacity_J_per_K_mol_atoms": {"50 K": 4.4, "100 K": 12.7, "200 K": 19.4, "298 K": 21.8, "600 K": 24.0, "1000 K": 24.6}, "isochoric_specific_heat_at_298_K_J_per_g_K": 0.304, "mean_on_site_force_constant_N_per_m": {"Nb": 216, "Co": 111, "C": 260}, "rms_displacement_along_one_axis_at_298_K_Å": {"Nb": 0.06, "Co": 0.076, "C": 0.063}, "rms_displacement_along_one_axis_at_0_K_Å": {"Nb": 0.033, "Co": 0.042, "C": 0.051}}, "structure": {"origin_choice": 2, "cell": {"a": 11.683}, "sites": [["Nb", "16c", 0, 0, 0], ["Nb", "48f", 0.4391, 0.125, 0.125], ["Co", "32e", 0.2071, 0.2071, 0.2071], ["C", "16d", 0.5, 0.5, 0.5]], "relaxed_in": "r²SCAN", "starting_structure": "a calculated one from the Materials Project"}, "ground_state": {"method": "r²SCAN", "program": "dft", "energy_above_hull_meV_per_atom": 25, "magnetic_order": "ferromagnetic"}, "notes_on_the_results": {"notes": ["The zone's boundary is listed only where a wave doubles the cell. The softest mode there has 52% of its kinetic energy on Nb and 47% on Co, and moves the atoms mostly across the wavevector.", "The forces are those of its calculated ferromagnetic order at 0 K."]}, "run_times": {"this_property": ["r²SCAN single point, 26 runs (spin-polarised): from 30 s (28 atoms, 6×6×6 k-mesh) to 10 min (56 atoms, 108 k-points) on 16 vCPUs (AMD EPYC), summing to 3.0 h.", "phonopy, phonon spectrum and thermal properties from given force constants (28 atoms): 2 s on 4 vCPUs (AMD EPYC).", "phonopy, phonon density of states from given force constants (28 atoms): 2 s on 4 vCPUs (AMD EPYC).", "phonopy, phonon dispersion from given force constants (28 atoms): 2 s on 4 vCPUs (AMD EPYC).", "Together these used 48 vCPU-hours."]}}